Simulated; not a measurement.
{"formula": "Ba2Y(CO3)2F3", "space_group": "Pbcn", "property": "lattice thermal conductivity", "of": {"temperature_K": 300}, "method": {"name": "the phonons' Boltzmann equation with three-phonon, four-phonon and isotope scattering, and wave-like tunnelling between branches, on forces from r²SCAN", "program": "The DFT code, phono3py 4.13 and FourPhonon 1.3, with our own scripts for the force constants", "known_error": "In our test of r²SCAN near 300 K on 44 crystals that are bonded in three dimensions, it lay typically 13% above single crystals' measured values and 50% above polycrystals', and one in ten was off by a factor of 2."}, "notes": ["The conductivity is a mean over directions, for the perfect lattice as it is at 0 K, whether or not that survives to this temperature.", "The force constants were fitted to the forces in 36 randomly displaced supercells, with Born charges found by perturbation theory with r²SCAN.", "The strongest bonds set the cubic forces' share, which says little of a loosely held atom.", "The carriers' medians are weighted by the heat that each mode carries, and that of the free path needn't be the product of the other two. These medians follow whichever modes still carry the heat, so more scattering can raise them.", "Branches are counted from the lowest at each wavevector.", "The phonons' mesh has 75 wavevectors, and a listed mode's share of the heat is that of all its equivalent wavevectors together. The modes nearest Γ also stand for the longer waves that the mesh misses, so their shares, and those of the lowest frequencies, depend on the mesh. The four-phonon rates are sampled at random, so the lifetime and share of a mode that is scattered mostly that way can be far off.", "Tunnelling between branches is in the conductivity, and is left out of the shares of the heat and of the medians.", "Wavevectors q are in the reciprocal axes of the conventional cell.", "The remaining notes are on the crystal's structure and ground state.", "The gap in r²SCAN is typically 20 to 30% too narrow, by our tests."], "caution": "Some of these results are doubtful; see the notes after them.", "values": {"conductivity_W_per_m_K": 1.6, "conductivity_by_axis_W_per_m_K": {"a": 1.6, "b": 1.7, "c": 1.6}, "isotopically_pure_conductivity_W_per_m_K": 1.7, "conductivity_in_100_nm_grains_W_per_m_K": 1.4, "frequency_below_which_heat_is_carried_in_100_nm_grains_cm-1": {"50%": 48, "90%": 112}, "percent_of_heat_by_the_lowest_three_branches_in_100_nm_grains": 62, "lattice_thermal_diffusivity_mm2_per_s": 0.76, "isochoric_heat_capacity_MJ_per_m3_K": 2.15, "heat_carriers": {"median_free_path_nm": 20, "median_speed_km_per_s": 2.4, "median_lifetime_ps": 7.7, "percent_of_heat_capacity_that_carries_half_the_heat": 0.59}, "frequency_below_which_heat_is_carried_cm-1": {"50%": 41, "90%": 103}, "percent_of_heat_by_frequency_cm-1": {"0 to 40": 45, "40 to 60": 30, "60 to 80": 10, "80 to 100": 4, "100 to 120": 3, "120 to 140": 1, "140 to 160": 1, "160 to 180": 1, "180 to 200": 1, "over 200": 4}, "percent_of_heat_by_branch": {"1": 27, "2": 25, "3": 16, "4": 5, "5": 7, "6": 1, "7 to 168": 19}, "modes_that_carry_the_most_heat": [{"branch": 3, "at": "q = (0, 1/5, 0)", "equivalent_wavevectors": 2, "frequency_cm-1": 41, "speed_km_per_s": 4.1, "lifetime_ps": 13, "percent_of_heat": 5.1}, {"branch": 3, "at": "q = (1/5, 0, 0)", "equivalent_wavevectors": 2, "frequency_cm-1": 35, "speed_km_per_s": 4.8, "lifetime_ps": 13, "percent_of_heat": 4.4}, {"branch": 1, "at": "q = (1/5, 1/5, 1/3)", "equivalent_wavevectors": 8, "frequency_cm-1": 33, "speed_km_per_s": 2.2, "lifetime_ps": 10, "percent_of_heat": 3.4}, {"branch": 2, "at": "q = (0, 0, 1/3)", "equivalent_wavevectors": 2, "frequency_cm-1": 26, "speed_km_per_s": 2.7, "lifetime_ps": 18, "percent_of_heat": 3.3}, {"branch": 5, "at": "q = (0, 1/5, 1/3)", "equivalent_wavevectors": 4, "frequency_cm-1": 66, "speed_km_per_s": 4.1, "lifetime_ps": 5.1, "percent_of_heat": 3.3}, {"branch": 1, "at": "q = (1/5, 0, 1/3)", "equivalent_wavevectors": 4, "frequency_cm-1": 30, "speed_km_per_s": 2.6, "lifetime_ps": 13, "percent_of_heat": 3.2}, {"branch": 2, "at": "q = (1/5, 1/5, 0)", "equivalent_wavevectors": 4, "frequency_cm-1": 32, "speed_km_per_s": 2.6, "lifetime_ps": 13, "percent_of_heat": 3.1}, {"branch": 2, "at": "q = (0, 1/5, 0)", "equivalent_wavevectors": 2, "frequency_cm-1": 26, "speed_km_per_s": 2.7, "lifetime_ps": 17, "percent_of_heat": 3.0}], "heat_capacity_weighted_anharmonic_linewidth_percent_of_frequency": 3.1, "cubic_forces_at_classical_thermal_displacements_percent_of_harmonic": 14, "four_phonon_percent_of_heat_carrying_phonons_scattering": 15, "tunnelling_percent_of_conductivity": 23}, "structure": {"cell": {"a": 9.467, "b": 6.96, "c": 11.805}, "sites": [["Ba", "8d", 0.1203, 0.2382, 0.0711], ["Y", "4c", 0, 0.7726, 0.25], ["C", "8d", 0.1943, 0.4795, 0.3204], ["O", "8d", 0.0894, 0.4797, 0.8862], ["O", "8d", 0.1876, 0.4562, 0.7176], ["O", "8d", 0.202, 0.1197, 0.8552], ["F", "4c", 0, 0.1003, 0.25], ["F", "8d", 0.0941, 0.1504, 0.578]], "relaxed_in": "r²SCAN", "starting_structure": "a measured one from the Crystallography Open Database"}, "ground_state": {"method": "r²SCAN", "program": "dft", "energy_above_hull_meV_per_atom": 0, "magnetic_order": "none"}, "notes_on_the_results": {"notes": ["The conductivity would be 15% higher without four-phonon scattering, and unchanged in the relaxation-time approximation.", "Our own correction for the longest sound waves, which phono3py's mesh samples poorly, gives 17% of the conductivity.", "The grains' walls are taken to scatter every phonon. The conductivity in grains includes 0.38 W/(m K) of tunnelling, which was calculated again with the walls' scattering added to the modes' widths.", "Tunnelling isn't calculated again for the mean values without four-phonon scattering and with one isotope of each element, but is held at 0.38 W/(m K).", "By the fitted force constants, the lowest optical mode at Γ is 58 cm⁻¹, moving the atoms mostly along a, with 44% of its kinetic energy on Ba, 23% on Y and 20% on O; and the lowest mode of the waves that double the cell, at q = (0, 0, 1/2), is 31 cm⁻¹, moving the atoms mostly along a, with 53% of its kinetic energy on Ba, 17% on O and 17% on Y. Under 40 cm⁻¹ the fit can be off by tens of cm⁻¹, and can hide a weak instability. A mode can be low because its atoms are heavy, so these shares needn't show which atom is held most loosely.", "A separate calculation of its harmonic spectrum, by frozen waves, found no imaginary mode at its own wavevectors."]}, "run_times": {"this_property": ["Drawing of randomly displaced supercells: 7 s on 4 vCPUs (AMD EPYC).", "r²SCAN single point, 40 runs: from 11 s (168 atoms, 1 k-point) to 56 s (280 atoms, 2 k-points) on 16 vCPUs (AMD EPYC), summing to 18 min.", "r²SCAN DFPT permittivity and Born charges with their ground state (56 atoms, 12 k-points, further k-points of its own for the field's response): 35 s on 16 vCPUs (AMD EPYC).", "phono3py and FourPhonon, phonon Boltzmann transport with three-phonon scattering and randomly sampled four-phonon processes, after a fit of force constants to given forces (56 atoms, 75 three-phonon q-points): 14 min on 16 vCPUs (AMD EPYC).", "Together these used 8.7 vCPU-hours."]}}